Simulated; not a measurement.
{"formula": "Tl4TeBr2", "space_group": "I-42d", "property": "refractive index and optical absorption", "method": {"name": "r²SCAN+rVV10 by independent particles, moved to HSE06's gap, without excitons, local fields, phonons or spin–orbit coupling", "program": "dft", "known_error": "In our tests on 54 crystals with direct gaps over 1.2 eV, it missed the refractive index measured below the gap by 3% on average, while Abbe numbers were about a quarter too high, and absorption near the edge was often only half the measured."}, "notes": ["If p, d or f levels of Tl and Te form a band edge, spin–orbit coupling mixes them, which can brighten a weak or forbidden transition, though not one that parity forbids.", "The onsets share the error of HSE06's gap. In our tests on ten halides of Tl or Pb, HSE06 without spin–orbit coupling missed the measured gap by 0.3 eV on average, either way.", "In our tests on five halides of Tl or Pb, HSE06's gap with the coupling was 0.4 to 1.0 eV narrower than the measured one.", "Coordinates of k are in the reciprocal axes of the conventional cell.", "The remaining notes are on the crystal's structure and ground state.", "Without spin–orbit coupling, the gap in r²SCAN+rVV10 of a halide of Tl or Pb is typically about 10% too narrow.", "With spin–orbit coupling a gap in r²SCAN+rVV10 is usually too narrow, so it needn't be nearer the real one than the gap without."], "caution": "Some of these results are doubtful; see the notes after them.", "structure": {"cell": {"a": 9.708, "c": 10.026}, "sites": [["Tl", "16e", 0.0736, 0.1732, 0.2999], ["Te", "4a", 0, 0, 0], ["Br", "8d", 0.3581, 0.25, 0.125]], "relaxed_in": "r²SCAN+rVV10", "starting_structure": "a calculated one from the Alexandria database"}, "values": {"refractive_index_at_long_wavelengths": 2.87, "electronic_permittivity": 8.26, "refractive_index_at_589_nm": 3.4, "refractive_index_at_589_nm_by_polarisation": {"across c": 3.44, "along c": 3.34}, "birefringence_at_long_wavelengths": 0.11, "birefringence_at_589_nm": 0.092, "abbe_number": null, "onset_of_direct_absorption_at_1_per_μm_eV": 1.82, "onset_above_band_gap_eV": 0.3, "onset_of_direct_absorption_at_10_per_μm_eV": 2.46, "direct_absorption_at_589_nm_per_μm": 4.2, "efficiency_of_an_ideal_solar_cell_0.5_μm_thick_by_direct_absorption_percent": 22.5}, "ground_state": {"method": "r²SCAN+rVV10", "program": "dft", "energy_above_hull_meV_per_atom": 27, "magnetic_order": "none"}, "notes_on_the_results": {"notes": ["Every transition is moved up by 0.23 eV, which makes the least direct gap 1.65 eV, as in HSE06. The band gap in HSE06 is 1.51 eV, and without phonons nothing is absorbed between the two.", "The transition across r²SCAN+rVV10's least direct gap, at a point near k = (0.35, 0, 0), is weak: its Kane energy 2|p|²/m is 0.21 eV, as a mean over polarisations (0.10 across c and 0.43 along c). The first transition at that point whose mean Kane energy is 1 eV or more lies 0.87 eV higher.", "The polarisations' onsets lie close together: their spread, from where one reaches 1 per μm to where all do, is 0.04 eV.", "Up to 9 eV, the mean ε₂, smoothed by 0.1 eV, has peaks of 13 at 3.5 eV and 10 at 4.4 eV.", "Light of 589 nm lies above the direct gap, so the index there is the real part of a complex one, which we haven't tested and which can change fast with the wavelength. The mean index rises by 0.5502 from 656 to 486 nm, for an Abbe number of 4.4, which doesn't count, since the crystal absorbs at or near those wavelengths.", "Sunlight (AM1.5G) offers 28.5 mA/cm² above the band gap of 1.51 eV, of which a film 500 nm thick on a mirror, with no reflection at its front, absorbs 20.2 by direct transitions. With only the radiative loss of a perfect absorber with that gap, a film's efficiency would be 22.5%.", "Spin–orbit coupling, which is left out, narrows the least direct gap by 0.27 eV, and may move the onsets by as much. The absorption at 589 nm could then be much stronger. A solar cell's efficiency could be far from this one."]}, "run_times": {"this_property": ["HSE06 single point with band energies (14 atoms, 32 k-points, bands at 5 k-points): 52 s on 16 vCPUs (Intel Xeon).", "r²SCAN+rVV10 single point with independent-particle optics (14 atoms, 32 k-points, 163 bands, k·p interpolation between the k-points): 90 s on 4 vCPUs (Intel Xeon).", "r²SCAN+rVV10 single point with independent-particle optics (14 atoms, 32 k-points, 1 k-point for the optics, 24 empty bands): 51 s on 4 vCPUs (Intel Xeon).", "Together these used 23 vCPU-minutes."]}}